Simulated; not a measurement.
{"fragment": "CH2CH", "formula": "C2H3", "covered_by": "CH*, 10 in the cell, or 9.8 a nm²", "face": "Ru(0001)", "about": "Part of a network of reactions for the thermal atomic layer deposition of Ru on itself. The slab was cut from the crystal at rev-vdW-DF2's lattice (a = 2.711, c = 4.276 Å), and is 6.4 Å thick, with its lowest 50% of atoms held. In rev-vdW-DF2's tests of this slab with Cl, CO and an adatom, a finer k-mesh than the energies' moved an energy of adsorption by up to 0.01 eV (0.5%), a wider cell (where the site was the same) by 0.01 eV (0.6%), and more held layers by 0.07 eV (3.3%), where the percentages are of those energies' mean size.", "method": "Plane-wave PAW DFT in our DFT code. rev-vdW-DF2 made the structures and vibrations, from starts that learned potentials proposed, and r²SCAN+rVV10, optB88-vdW and RPBE are single points on those structures. optB88-vdW is close kin to rev-vdW-DF2, so their agreement shows little. RPBE has no dispersion, so it binds large fragments too weakly, to the slab and to each other. A star marks what is adsorbed. Energies are electronic, with no zero-point energy unless they say so. PET-MAD ran with D3 dispersion. The slab is Ru64, with its lowest 32 atoms held, in a cell of 1.02 nm² by 22.5 Å, with a dipole correction. Its k-mesh is 2×2 shifted for structures and 3×3 shifted for energies, which are extrapolated from a Gaussian smearing of 0.2 eV. Each energy had a search for lower electronic states. rev-vdW-DF2's also tested for a magnet, and the other methods have spin only where it found one. In a bond or a structure the slab's atoms are marked (s) and the layer's (l), and z is from the slab's highest atom under the layer alone. Atoms count as bonded within 1.22 times the sum of their covalent radii plus 0.1 Å, and hollows of different stacking aren't told apart. Wavenumbers are with the slab held still, so by the reduced mass the stretch of a bond to one of its atoms is too low, by up to about half where that atom is much the lighter. The layer is held still too, so the stretch of a heavy atom's bond to one of its light atoms can be several times too low. The layer's copies are spectators, and whatever the equation names is added to them. Every structure has that same count, which stay whole on the slab but are arranged anew, and its energy is taken against the layer alone, as its own search arranged it, which needn't be the lowest way. What is added can squeeze the spectators into the rest of a small cell, which can cost more than on a wide face at this coverage. Only a metal atom that is added, bare or in a complex, may bond to spectators, and not if one of its ligands is their like. Any other bond to one counts as another species, and so as another step. Whether such a layer would form, or last at a process's temperature, isn't tested here.", "the_layer_alone_in_rev-vdW-DF2": {"copies_by_their_bonds": {"C to 3 Ru": 10}}, "known_errors": ["Against 9 binding energies of H, O and small molecules on Ru, Rh and Ir, derived from measurements, the mean absolute error was 0.33 eV (29% of the mean size) in rev-vdW-DF2, 0.49 (43%) in r²SCAN+rVV10, 0.33 (29%) in optB88-vdW and 0.29 (25%) in RPBE. In rev-vdW-DF2, all of them were too strong. RPBE's error is mostly that of NH₃ and two alkanes, which it binds too weakly or not at all. In rev-vdW-DF2, 7 differences between them of over 0.2 eV (0.61 on average) were 25% off, and 100% had the right sign. So rev-vdW-DF2 missed our pass mark (0.2 eV and 25%, with differences under 50% off and 85% right in sign). Trends between faces are barely tested. No measured case had a halogen, a precursor or a large ligand, or was on Mo or a compound.", "That check is of clean faces. Among spectators only two values were checked, water's binding among O on Ru and CO's barrier to burning among O on Rh (with 0.44 of a layer, against the measured 0.5), and the mean absolute error was 0.18 eV (20% of the mean size) in rev-vdW-DF2, 0.33 (37%) in r²SCAN+rVV10, 0.18 (21%) in optB88-vdW and 0.27 (30%) in RPBE. These are too few for a pass.", "A lower arrangement may exist. A fragment that is no step's reactant has seldom had such a start.", "Of 161 random states and tops on covered faces, a search twice as long from another seed found one lower by over 0.1 eV for 29 (18%), by 1.12 eV at most, and only a higher one for 25. It found one for 1 of the 2 that had none.", "In 14 random cases with no spin in the narrower cells, VASP's r²SCAN+rVV10 gave the saddles' heights over their two ends within 0.008 eV of this program's on average (1.0% of their mean size), and 0.04 eV at worst."], "search": "The learned potential PET-MAD relaxed 56 starts, and then 32 changes to the lowest. Some were set aside, as a spectator broke up (5 starts); two spectators came within bonding distance (2 starts). Another learned potential relaxed the lowest again. DFT relaxed 5 of the proposed structures.", "reaction": "2 CH4(g) → CH2CH* + 2.5 H2(g)", "its_energy_eV": {"covered": {"rev-vdW-DF2": 1.49, "r²SCAN+rVV10": 1.62, "optB88-vdW": 1.59, "RPBE": 2.52, "range": "1.03 eV, 57% of their mean size (0.13 eV without RPBE)", "signs": "agree"}, "clean": {"rev-vdW-DF2": 1.21, "r²SCAN+rVV10": 1.28, "optB88-vdW": 1.32, "RPBE": 2.08}}, "rise_from_the_clean_face_eV": {"rev-vdW-DF2": 0.27, "r²SCAN+rVV10": 0.34, "optB88-vdW": 0.27, "RPBE": 0.43, "range": "0.16 eV, 49% of their mean size (0.07 eV without RPBE)", "signs": "agree"}, "in_rev-vdW-DF2": {"bonded": "C to 3 Ru; H to 1 Ru; C to 1 Ru", "bonded_on_the_clean_face": "C to 3 Ru; H to 1 Ru; C to 1 Ru", "bonds_to_the_slab_Å": {"C1–Ru(s)": [2.04, 2.19, 2.22], "H2–Ru(s)": [1.91], "C3–Ru(s)": [2.3]}, "own_bonds_Å": {"C1–H2": 1.18, "C1–C3": 1.41, "C3–H4": 1.09, "C3–H5": 1.09}, "bader_charge_e": -0.37, "bader_charges_e": {"C1": -0.36, "H2": 0.0, "C3": -0.11, "H4": 0.04, "H5": 0.06}, "work_function_eV": {"the_layer_alone": 4.29, "with_it": 4.13}, "wavenumbers_cm-1": "201 220 326 383 496 657 784 872 975 1242 1294 1419 2229 3015 3118", "to_the_nearest_spectators_Å": ["H5–C(l) 2.50", "H4–C(l) 2.87", "C1–C(l) 3.04"], "structure_Å": "C1 0.00 0.00 1.36; H2 -1.00 0.56 1.64; C3 1.08 0.51 2.10; H4 0.96 1.43 2.68; H5 1.89 -0.16 2.41; Ru(s) -0.01 -1.46 -0.06; Ru(s) -1.33 0.80 -0.23; Ru(s) 1.35 0.82 -0.16; C(l) 4.01 -0.63 1.18; C(l) 1.36 3.85 1.20; C(l) 0.05 -3.03 1.20"}, "run_times": ["a search for a fragment's layers with the learned potential PET-MAD (104 atoms): 704 s on 16 vCPUs (AMD EPYC).", "anneals by molecular dynamics, and relaxations with a learned potential, and not DFT (84 atoms): 109 s on one shared H100.", "relaxations with a learned potential, and not DFT, 2 runs (84 to 89 atoms): 1 s each on one shared H100.", "rev-vdW-DF2 relaxation of a slab in our DFT code, 10 runs (84 to 89 atoms): 39 to 276 s each on 16 vCPUs (AMD EPYC, Intel Xeon).", "rev-vdW-DF2 single point on a slab in our DFT code, with a search for lower electronic states, 3 runs (84 to 89 atoms): 26 to 860 s each on 16 vCPUs (AMD EPYC, Intel Xeon).", "a search for a fragment's poses with the learned potential PET-MAD (69 atoms): 98 s on 16 vCPUs (AMD EPYC).", "a search for a fragment's poses among spectators with the learned potential PET-MAD (89 atoms): 277 s on 16 vCPUs (Intel Xeon).", "r²SCAN+rVV10 single point on a slab in our DFT code, with a search for lower electronic states, 2 runs (84 to 89 atoms): 123 to 391 s each on 16 vCPUs (AMD EPYC, Intel Xeon).", "optB88-vdW single point on a slab in our DFT code, with a search for lower electronic states, 2 runs (84 to 89 atoms): 40 to 70 s each on 16 vCPUs (AMD EPYC, Intel Xeon).", "RPBE single point on a slab in our DFT code, with a search for lower electronic states, 2 runs (84 to 89 atoms): 27 to 143 s each on 16 vCPUs (AMD EPYC, Intel Xeon).", "rev-vdW-DF2 force constants of an adsorbate by finite differences in our DFT code (89 atoms): 795 s on 16 vCPUs (Intel Xeon)."]}